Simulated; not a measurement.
{"formula": "Mg4Pd3Zn", "space_group": "P4/mmm", "property": "relaxed structure and formation energy", "method": {"name": "r²SCAN", "program": "dft", "known_error": "On alloys and other crystals with few anions or none in our tests, it missed measured formation enthalpies by 0.05 eV per atom and volumes by 1.5% on average. Its competing phases and elements may have used any of our builds. Put on one zero, their energies agreed within 0.13 meV per atom in nine of ten, but about one magnetic run in fifty ended in another state."}, "notes": ["A learned potential took the relaxation's first steps, and DFT finished it. No distortion of lower symmetry was looked for, except any that an order of spins or orbitals brings, so the crystal may be unstable against one.", "The hull is built from a list of measured and predicted phases of these elements, in the same method. Most of those were relaxed by a learned potential and then loosely by DFT, which in a few left the potential's cell as it was.", "In our tests the cohesive energies of 22 transition metals missed by 0.4 eV per atom on average, and a compound carries its elements' errors in proportion.", "The states at the Fermi level are averaged over about 0.1 eV.", "A label such as Mg1 counts that element's sites, in the structure's order.", "The formation energy is relative to hcp Mg, fcc Pd (ferromagnetic in r²SCAN, unlike the real metal; the moments lower that metal by about 10 meV per Pd atom) and hcp Zn.", "Our list of phases has no other structure of this formula, so none was compared."], "structure": {"cell": {"a": 3.153, "c": 12.935}, "sites": [["Mg", "2g", 0, 0, 0.1224], ["Mg", "2g", 0, 0, 0.3659], ["Pd", "1c", 0.5, 0.5, 0], ["Pd", "2h", 0.5, 0.5, 0.2454], ["Zn", "1d", 0.5, 0.5, 0.5]], "relaxed_in": "r²SCAN", "before_relaxation": {"source": "a calculated one from the Alexandria database", "space_group": "P4/mmm", "cell": {"a": 3.219, "c": 12.768}, "sites": [["Mg", "2g", 0, 0, 0.122], ["Mg", "2g", 0, 0, 0.3654], ["Pd", "1c", 0.5, 0.5, 0], ["Pd", "2h", 0.5, 0.5, 0.246], ["Zn", "1d", 0.5, 0.5, 0.5]]}}, "values": {"formation_energy_eV_per_atom": -0.573, "energy_above_hull_meV_per_atom": 21, "cohesive_energy_eV_per_atom": 3.15, "band_gap_eV": 0.0, "states_at_fermi_level_per_eV_per_atom": 0.31, "unenhanced_sommerfeld_coefficient_mJ_per_K2_per_mol_of_atoms": 0.73, "density_g_per_cm3": 6.22, "volume_Å3_per_atom": 16.08, "magnetic_order": "none", "dimensions_of_bonding": 3, "is_polar": false, "nearest_neighbours_Å": {"Mg–Pd": 2.72, "Mg–Zn": 2.82}, "neighbours": {"Mg1": "8 Pd (4 at 2.73 and 4 at 2.74 Å) and 6 Mg (5 at 3.15 and 1 at 3.17 Å)", "Mg2": "4 Pd at 2.72 Å, 4 Zn at 2.82 Å and 5 Mg at 3.15 Å", "Pd1": "8 Mg at 2.73 Å and 6 Pd (4 at 3.15 and 2 at 3.17 Å)", "Pd2": "8 Mg (4 at 2.72 and 4 at 2.74 Å) and 5 Pd (4 at 3.15 and 1 at 3.17 Å)", "Zn": "8 Mg at 2.82 Å and 4 Zn at 3.15 Å"}, "shortest_distances_of_other_pairs_Å": {"Pd–Zn": 3.29}, "lowest_mixture_of_other_formulas": [{"formula": "MgPd", "space_group": "Pm-3m", "share_of_atoms": 0.5, "formation_energy_eV_per_atom": -0.717, "structure_is_from": "the Materials Project"}, {"formula": "Mg2PdZn", "space_group": "Cmcm", "share_of_atoms": 0.5, "formation_energy_eV_per_atom": -0.471, "structure_is_by_analogy": true}], "energy_above_that_mixture_meV_per_atom": 21}, "notes_on_the_results": {"notes": ["The relaxed crystal is itself among the listed phases, one from Alexandria.", "No lower state came from starting with parallel spins."]}, "run_times": {"relaxation_and_ground_state": ["The learned potential PET-MAD, first guess at the structure, which DFT may not use (8 atoms): 13 s on 4 vCPUs (AMD EPYC).", "r²SCAN single point, 5 runs (8 atoms): from 8 s (256 k-points, light settings) to 14 s (676 k-points) on 4 vCPUs (AMD EPYC), summing to 52 s.", "r²SCAN relaxation (8 atoms, 288 k-points, 4 steps): 17 s on 4 vCPUs (AMD EPYC).", "r²SCAN relaxation (8 atoms, 676 k-points, 5 steps): 13 s on 16 vCPUs (AMD EPYC).", "r²SCAN single point with band energies (8 atoms, 324 k-points, bands at 198 k-points): 7 s on 16 vCPUs (AMD EPYC).", "Together these used 11 vCPU-minutes."]}}